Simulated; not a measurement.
{"formula": "CeHg2In3Cl6", "space_group": "C2/m", "property": "electric field gradients and quadrupole couplings", "method": {"name": "r²SCAN+U (U = 1 eV on Ce)", "program": "dft", "known_error": "These runs use the DFT code's usual PAW data, as the ground state did."}, "notes": ["The gradients are for atoms at rest. Vzz is the tensor's principal value of largest size. A coupling is the size of eQVzz/h, for the isotope's tabulated quadrupole moment Q (Stone, IAEA, INDC(NDS)-0833, 2021). A site's number counts its element's sites in the structure's order.", "Spin–orbit coupling is left out, which can move the gradients at and beside Ce, Hg and In. In our tests it moved some heavy elements' by next to nothing, and Bi's in Bi₂Se₃ by over half.", "We haven't compared a gradient at Hg with measurement, so the known error doesn't cover it.", "The gradients are those of the magnetic state, whose order, uneven filling of the orbitals or slight distortion can give a site a gradient or an asymmetry that the structure's symmetry forbids. Where it makes a site's atoms differ, the largest is given. An NQR line leaves out the hyperfine field of that order, which would split it.", "The remaining notes are on the crystal's structure and ground state.", "The ground state's two gaps alone don't show whether spin–orbit coupling has inverted the bands.", "r²SCAN+U can choose the wrong magnetic order, or give one to a crystal that really has none."], "caution": "Some of these results are doubtful; see the notes after them.", "structure": {"cell": {"a": 15.646, "b": 7.92, "c": 6.414, "beta": 88.33}, "sites": [["Ce", "2a", 0, 0, 0], ["Hg", "4i", 0.3538, 0, 0.7645], ["In", "2d", 0, 0.5, 0.5], ["In", "4e", 0.25, 0.25, 0], ["Cl", "4i", 0.1419, 0, 0.2493], ["Cl", "8j", 0.0849, 0.25, 0.7711]], "relaxed_in": "r²SCAN+U (U = 1 eV on Ce)", "starting_structure": "a calculated one from the Alexandria database"}, "values": {"sites": {"Ce": {"Vzz_1e21_V_per_m2": null}, "Hg": {"Vzz_1e21_V_per_m2": -44.8, "asymmetry": 0.47, "Vzz_axis": "towards a neighbouring In", "isotope": "201Hg", "quadrupole_coupling_size_MHz": 419, "highest_NQR_line_MHz": 217}, "In1": {"Vzz_1e21_V_per_m2": -27.0, "asymmetry": 0.05, "isotope": "115In", "quadrupole_coupling_size_MHz": 505, "highest_NQR_line_MHz": 84.1}, "In2": {"Vzz_1e21_V_per_m2": -15.2, "asymmetry": 0.3, "isotope": "115In", "quadrupole_coupling_size_MHz": 284, "highest_NQR_line_MHz": 47.0}, "Cl1": {"Vzz_1e21_V_per_m2": -1.52, "asymmetry": 0.82, "isotope": "35Cl", "quadrupole_coupling_size_MHz": 2.99, "highest_NQR_line_MHz": 1.65}, "Cl2": {"Vzz_1e21_V_per_m2": -4.75, "asymmetry": 0.69, "isotope": "35Cl", "quadrupole_coupling_size_MHz": 9.38, "highest_NQR_line_MHz": 5.05}}}, "ground_state": {"method": "r²SCAN+U", "program": "dft", "energy_above_hull_meV_per_atom": 71, "magnetic_order": "ferromagnetic", "kind_of_order_is_decided_in_this_method": false}, "notes_on_the_results": {"notes": ["In 10²¹ V/m², Vzz comes out as +3.96 (asymmetry 0.82) at Ce. That isn't given as a value, since the f shell may be partly filled, and this calculation can't be relied on for which of its orbitals are filled.", "At In1, In2, Cl1 and Cl2, a coarser mesh of k-points may change the gradient by up to a quarter, or by 0.04 × 10²¹ V/m² where it is small.", "Where the asymmetry is near 1, Vzz's sign and axis say little.", "The remaining notes are on the crystal's structure and ground state.", "The magnetic order is undecided, since the lowest states are too close to rank with confidence.", "The electrons with a U may settle in several states, and this is the lowest that a search found in this cell.", "The crystal comes out as a metal with its U, which suits insulators: a U favours moments, and an order of charges or orbitals that would open a gap can be missed."]}, "run_times": {"this_property": ["r²SCAN+U single point with electric field gradients (12 atoms, 448 k-points, spin-polarised): 1.7 min on 16 vCPUs (Intel Xeon).", "r²SCAN+U single point with electric field gradients on a coarser k-mesh as a check (12 atoms, 240 k-points, spin-polarised): 98 s on 16 vCPUs (Intel Xeon).", "Together these used 53 vCPU-minutes."]}}